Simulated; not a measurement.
{"formula": "ZrNb3Mn8", "space_group": "Cm", "property": "orbital make-up of the electronic states", "method": {"name": "r²SCAN, with Löwdin's projections of the states", "program": "our DFT code", "known_error": "In our tests on 61 crystals, our DFT code and VASP agreed within 0.05 eV on a centre and 1 point on a share nine times in ten, but another choice of orbitals often changes a share by 10 to 60% of itself, and typically moves a centre by 0.1 eV, or by 0.3 for an early metal's d and 0.7 for a metal's p."}, "notes": ["Our DFT code projects the states on free atoms' orbitals, made orthogonal by Löwdin's method, and our own script averages over energy, so counts and shares are approximate.", "A shell's centre is the mean energy of the middle 80% of its filled states, over all its element's atoms, and its marks are the means around their 10% and 90% points. Its count includes its share of the bonds, so a formally empty shell has one too.", "Energies are from the Fermi level, and states are counted down to −12 eV, or −17 for Zr 4d and Nb 4d. A shell may have gaps between its marks, so its centre is a mean and needn't be a level. Weight in a distant band can pull a mark far out, and the centre too.", "Densities of states are of both spins, and are converged to about 5%, except beside narrow peaks and in dips. Those at the Fermi level are averaged over about 0.1 eV, so beside a steep edge they take in its tail.", "The rest of the states lies in shells that aren't named, such as most elements' outer s, or in no orbital, as between the atoms. Most metals' empty p shells aren't projected on, so their neighbours' counts and shares take in part of that weight.", "The remaining notes are on the crystal's structure and ground state.", "r²SCAN can give a metal moments that are too large, or that the real one lacks, and can choose the wrong order.", "r²SCAN's large moments on Mn made several metals' volumes over 5% too large in our tests."], "values": {"filled_shells": {"Zr 4d": {"electrons_per_atom": 3.2, "centre_eV": -2.0, "lower_mark_eV": -4.3, "upper_mark_eV": -0.4}, "Nb 4d": {"electrons_per_atom": 4.4, "centre_eV": -1.87, "lower_mark_eV": -4.2, "upper_mark_eV": -0.4}, "Mn 3d": {"electrons_per_atom": 5.7, "centre_eV": -2.81, "lower_mark_eV": -4.2, "upper_mark_eV": -0.9}}, "states_at_the_fermi_level_per_eV_per_atom": 0.77, "mean_states_per_eV_per_atom_in_ranges_from_the_fermi_level": {"−1.5 to 0 eV": 1.06, "−0.3 to 0 eV": 0.77, "0 to 0.3 eV": 0.72, "0 to 1.5 eV": 1.13}, "shares_at_the_fermi_level_percent": {"Mn 3d": 46, "Nb 4d": 29, "Zr 4d": 8, "the rest": 17}, "states_at_the_fermi_level_per_eV_per_atom_of_its_element": {"Zr 4d": 0.76, "Nb 4d": 0.91, "Mn 3d": 0.53}}, "structure": {"cell": {"a": 8.76, "b": 5.132, "c": 8.561, "beta": 109.02}, "sites": [["Zr", "2a", 0, 0, 0], ["Nb", "2a", 0.1295, 0, 0.38], ["Nb", "2a", 0.5047, 0, 0.4866], ["Nb", "2a", 0.6368, 0, 0.8519], ["Mn", "2a", 0.0714, 0, 0.684], ["Mn", "2a", 0.3196, 0, 0.9311], ["Mn", "2a", 0.5652, 0, 0.1805], ["Mn", "2a", 0.8181, 0, 0.4321], ["Mn", "4b", 0.3097, 0.2494, 0.1845], ["Mn", "4b", 0.324, 0.2486, 0.678]], "relaxed_in": "r²SCAN", "starting_structure": "a calculated one from the Alexandria database"}, "ground_state": {"method": "r²SCAN", "program": "our DFT code", "energy_above_hull_meV_per_atom": 28, "magnetic_order": "antiferromagnetic"}, "notes_on_the_results": {"notes": ["Within 1.5 eV of the Fermi level the density of states, per eV and atom and averaged over about 0.1 eV, is highest (1.39) at +0.90 eV. Within 1.5 eV of the Fermi level it is lowest (0.71) at +0.20 eV.", "The remaining notes are on the crystal's structure and ground state.", "The crystal's relaxation began in space group R3m with 12 atoms in the primitive cell, and didn't keep that symmetry."]}, "run_times": {"this_property": ["Our DFT code, r²SCAN single point with density of states (24 atoms, 175 k-points, 832-point k-mesh for the density of states, spin-polarised): 14 min on 16 vCPUs (Intel Xeon)."]}}